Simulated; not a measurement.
{"reaction": "[MoO₂(H₂PO₄)(OH)(H₂O)₂] + H₃PO₄ ⇌ [MoO₂(H₂PO₄)₂(H₂O)₂] + H₂O", "what": "Exchange of hydroxide, oxide or water for H₃PO₄, to give Mo(VI) with 2 × phosphate, at a net charge of 0", "ligand": {"name": "phosphate", "as_a_neutral_molecule": "H₃PO₄", "SMILES_without_its_movable_protons,_and_with_its_donors_numbered": "[O-:1]P([O-:2])([O-:3])=[O:4]"}, "about": "An equilibrium in water at 25 °C and infinite dilution, of the sort that decides what wet etches, cleans and polishes dissolve and keep in solution. A complex here has one central atom, and is given in its lowest form found, with whatever number of bound waters that has. Ions and ligands are crossed to fill series, so many of these species would really precipitate, polymerise or react further, or form too slowly to be seen, and none of that is considered.", "series": ["Exchange of hydroxide, oxide or water for H₃PO₄, to give M(VI) with 2 × phosphate, at a net charge of 0", "Exchange of hydroxide, oxide or water for L, with a charge of 0, to give Mo(VI) with 2 × L, at a net charge of 0", "Exchange of hydroxide, oxide or water for H₃PO₄, to give Mo(VI) with n × phosphate, at a net charge of 0", "Exchange of hydroxide, oxide or water for H₃PO₄, to give Mo(VI) with 2 × phosphate, at a net charge of q"], "method": {"solvent": "There are two models of the water, both inside a continuum. The fuller one gives each solute 12 explicit outer waters, beyond any that are bound to its centre. The other has no outer waters. The continuum has no hydrogen bonds, and hydrates small or highly charged ions too weakly, so without outer waters a reaction that neutralises charge is often too favourable by many powers of ten.", "structures": "The learned potential OrbMol-v2, with a cheap continuum and corrections from DFT, searched the number of bound waters, the donors, the protons' places, the shape and the conformation. The lowest forms were then relaxed in B3LYP-D4 by PySCF, in C-PCM water with SMD's radii, with def2-SVP on H to F, def2-TZVP on heavier atoms (less the main groups' f functions), and diffuse functions on N, chalcogens and halogens. They were ranked by their free energy in ωB97M-V, the main method, less 8 kJ/mol for each bound water, which is our estimate of its gain from outer waters. The lowest was given outer waters, as were any close second and any likely form with one or two more bound waters, which may last only among outer ones. The lowest of those was then taken, by that method and the potential's vibrations, or by DFT's own where those were in doubt. It's used in every method. The model with no outer waters uses the form from which that cluster was begun, which needn't be its own lowest. Except under its clusters, a species is described below as it is with no outer waters.", "outer_waters": "The learned potential searched about 250 arrangements of the outer waters on that form, and B3LYP-D4 relaxed the whole of the likeliest cluster in which the solute keeps its protons and ligands. Its vibrations are from one-sided differences of DFT's forces, less the potential's estimate of their anharmonic error. A solute X has the chemical potential of X(H₂O)₁₂, less that of (H₂O)₁₂ at a twelfth of the liquid's concentration. One minimum so stands for the liquid's many arrangements. Bound waters may come off as it relaxes, which leaves more than 12 outer ones, and those further ones are subtracted at water's own chemical potential. The solute's conformation isn't searched again among the waters, so it may keep an inner hydrogen bond that they would really open. A free ligand, or an ion with only water's ligands, usually has the mean of two or three independent searches. Any CCSD(T) value with outer waters is ωB97M-V's, plus what CCSD(T) changes in the reaction without them, in which each proton is for this counted as H₃O⁺ less H₂O. There is none if a species has another form among the waters.", "free_energies": "All methods share the terms for nuclear motion: a rigid rotor with B3LYP-D4's unscaled harmonic vibrations, from differences of its forces, with Grimme's free-rotor entropy for modes under about 100 cm⁻¹. Small imaginary wavenumbers, which waters' nearly free turns often give, count as real. The terms include the spin's multiplicity and the symmetry number, which for a complex and its clusters is that of its donors on the nearest ideal polyhedron, halved if it's chiral and its ligand isn't. A linear complex has the whole molecule's, if that is larger. Other forms, conformers and orbital degeneracy aren't counted. Solutes are at 1 mol/L, and water is the pure liquid.", "stand_ins": "So it searched again, with a closed-shell element standing in for the centre, for the outer waters of [MoO₂(H₂PO₄)(OH)(H₂O)₂], and for the outer waters of [MoO₂(H₂PO₄)₂(H₂O)₂]. DFT relaxed both results with the real element, and the second was taken if it was clearly lower or a new form.", "energies": "Final energies are single points by PySCF, in the def2-TZVPD basis with density fitting, in SMD's continuum of water at 25 °C, with SMD18's radii for Br and I and at least 2 Å for each metal. Elements past Kr have def2's scalar-relativistic core potentials, and there is no other relativity, no spin–orbit coupling and no counterpoise correction. The second continuum is C-PCM, with 1.2 times the van der Waals radii (1.32 Å for H, and at least 2.4 Å for metals) and no surface tensions. The values in a vacuum are on the same structures. There most ions with two or more negative charges don't bind their last electrons, which only the basis holds in.", "water": "With outer waters, a water molecule's chemical potential is the step from (H₂O)₁₂ to (H₂O)₁₃, by the means of about 16 searches of each. Without them, it's that of one molecule in the continuum, at 55.34 mol/L.", "properties": "Charges, spins and Wiberg's bond orders are of ωB97M-V's orbitals in SMD, in intrinsic atomic orbitals that are built on the free atoms' Hartree–Fock orbitals. The frontier levels are that calculation's too, where the lowest empty one is often a diffuse state, and the dipole is about the centre of mass.", "tests": "Of 464 species that were searched again with twice the starts, 13 came out over 14 kJ/mol lower with outer waters, which is 2.5 powers of ten in a constant, and 13 as much higher. The largest fall was 25 kJ/mol. Of 925 searches of outer waters on ions that had several, 1 ended over 25 kJ/mol above their middle one, or the lower of two. Such a stray is left out, but wouldn't be noticed in a complex with a ligand, which nearly always has only one. In 189 reactions with no outer waters, ωB97M-V/def2-QZVPPD was 2.9 kJ/mol from the main method on average (4.2% of their free energies' mean size). In 189 reactions with no outer waters, ωB97M-V by Psi4 was 0.9 kJ/mol from the main method on average (1.3% of their free energies' mean size).", "runs": "The runs below include those on rival forms, whose warnings needn't apply to the forms that are used."}, "results": [{"model": "with 12 outer waters", "equation": "[MoO₂(H₂PO₄)(OH)(H₂O)₂] + H₃PO₄ ⇌ [MoO₂(H₂PO₄)₂(H₂O)₂] + H₂O", "known_error": "We found too few measured constants of this sort to check it. As a rough guide, this is the check of our binding constants. Against 553 binding constants that were measured, or follow from measured constants, ωB97M-V's values with 12 outer waters were 2.5 powers of ten off on average (50% of their mean size), with a mean error of +1.8.", "scatter": "Independent searches of one solute's outer waters scatter by about 6 kJ/mol, which here is a standard deviation of about 1.5 in the value.", "log₁₀ K of exchange": {"ωB97M-V": -0.7, "PBE0-D3(BJ)": -1.8, "r²SCAN-D4": -3.2}, "agreement": "The 3 methods agree in sign, and span 2.5. They share the structures and the model of the water, whose errors aren't in that spread."}, {"model": "with no outer waters", "equation": "[MoO₂(H₂PO₄)(OH)(H₂O)₂] + H₃PO₄ ⇌ [MoO₂(H₂PO₄)₂(H₂O)₂] + H₂O", "known_error": "We found too few measured constants of this sort to check it. As a rough guide, this is the check of our binding constants. Against 553 binding constants that were measured, or follow from measured constants, ωB97M-V's values with no outer waters were 9.3 powers of ten off on average (185% of their mean size), with a mean error of +9.3.", "log₁₀ K of exchange": {"ωB97M-V": 1.6, "PBE0-D3(BJ)": 1.9, "r²SCAN-D4": 1.3, "LC-ωPBE-D3(BJ)": 2.4}, "agreement": "The 4 methods agree in sign, and span 1.1, or 69% of ωB97M-V's value. They share the structures and the model of the water, whose errors aren't in that spread.", "in_another_continuum": {"ωB97M-V in C-PCM": 0.6}}], "free_energy's_parts_kJ_per_mol": {"ωB97M-V energy in a vacuum": -69.6, "ωB97M-V SMD solvation": 29.2, "B3LYP-D4 nuclear motion, with spin and symmetry": 31.1, "total with no outer waters": -9.4, "ωB97M-V change to the model with outer waters": 13.4, "total with 12 outer waters": 4.0}, "species": [{"species": "[MoO₂(H₂PO₄)(OH)(H₂O)₂]", "spin": "singlet", "coordination_number": 6, "shape": "distorted octahedral", "opposite_each_other": ["H₂O and O", "H₂O and O", "OH and phosphoryl O of H₂PO₄"], "bonds_to_the_centre": [{"donor": "phosphoryl O of H₂PO₄", "B3LYP-D4_lengths_Å": [2.023], "ωB97M-V_bond_orders": [0.47]}, {"donor": "O", "B3LYP-D4_lengths_Å": [1.697, 1.699], "ωB97M-V_bond_orders": [1.78, 1.76]}, {"donor": "OH", "B3LYP-D4_lengths_Å": [1.902], "ωB97M-V_bond_orders": [0.81]}, {"donor": "H₂O", "B3LYP-D4_lengths_Å": [2.346, 2.358], "ωB97M-V_bond_orders": [0.19, 0.19]}], "ωB97M-V_charges_e": {"Mo": 1.89, "H₂PO₄": -0.56, "O, on average": -0.58, "H₂O, on average": 0.1, "OH": -0.37}, "the_ligands'_movable_protons_are_on": {"phosphoryl O": 2}, "most_positive_proton": {"on": "O", "ωB97M-V_charge_e": 0.448, "B3LYP-D4_bond_length_Å": 0.973}, "ωB97M-V_levels_eV": {"highest filled": -11.225, "lowest empty": -0.128}, "ωB97M-V_dipole_D": 16.55, "ωB97M-V_SMD_solvation_energy_kJ_per_mol": -185.2, "B3LYP-D4_zero_point_energy_kJ_per_mol": 285.3, "symmetry_number": 1, "searched": {"relaxations by the learned potential": 660, "constitutions ranked by DFT": 67, "forms that DFT began to relax": 18}, "other_forms": [{"form": "[MoO₂(H₂PO₄)(OH)(H₂O)]", "spin": "singlet", "shape": "trigonal bipyramidal", "donors": {"phosphoryl O of H₂PO₄": 1, "O": 2, "OH": 1, "H₂O": 1}, "the_ligands'_movable_protons_are_on": {"phosphoryl O": 2}, "free_energy_above_it_with_no_outer_waters_kJ_per_mol": {"ωB97M-V": 2.1, "PBE0-D3(BJ)": -2.7, "r²SCAN-D4": 4.3, "LC-ωPBE-D3(BJ)": -1.0}}, {"form": "[MoO₂(H₂PO₄)(OH)(H₂O)]", "spin": "singlet", "shape": "octahedral", "donors": {"phosphoryl O of H₂PO₄": 2, "O": 2, "OH": 1, "H₂O": 1}, "the_ligands'_movable_protons_are_on": {"phosphoryl O": 2}, "free_energy_above_it_with_no_outer_waters_kJ_per_mol": {"ωB97M-V": 2.3, "PBE0-D3(BJ)": 3.1, "r²SCAN-D4": 4.6, "LC-ωPBE-D3(BJ)": 1.2}}], "its_clusters_with_outer_waters": [{"hydrogen_bonds_given_to_the_outer_waters": 5, "hydrogen_bonds_taken_from_them": 6, "ωB97M-V_charge_on_them_e": 0.27, "B3LYP-D4_bonds_to_the_centre_Å": {"phosphoryl O of H₂PO₄": [2.025], "O": [1.702, 1.704], "OH": [1.885], "H₂O": [2.328, 2.345]}, "ωB97M-V_chemical_potential_less_that_with_no_outer_waters_kJ_per_mol": -26.4}]}, {"species": "H₃PO₄", "spin": "singlet", "the_ligands'_movable_protons_are_on": {"phosphoryl O": 3}, "most_positive_proton": {"on": "O", "ωB97M-V_charge_e": 0.447, "B3LYP-D4_bond_length_Å": 0.974}, "ωB97M-V_most_negative_donor's_charge_e": -1.07, "ωB97M-V_levels_eV": {"highest filled": -11.411, "lowest empty": 0.732}, "ωB97M-V_dipole_D": 5.22, "ωB97M-V_SMD_solvation_energy_kJ_per_mol": -77.8, "B3LYP-D4_zero_point_energy_kJ_per_mol": 125.3, "symmetry_number": 1, "searched": {"relaxations by the learned potential": 176, "constitutions ranked by DFT": 1, "forms that DFT began to relax": 5}, "its_clusters_with_outer_waters": [{"hydrogen_bonds_given_to_the_outer_waters": 3, "hydrogen_bonds_taken_from_them": 3, "ωB97M-V_charge_on_them_e": 0.23, "ωB97M-V_chemical_potential_less_that_with_no_outer_waters_kJ_per_mol": -22.8}, {"hydrogen_bonds_given_to_the_outer_waters": 3, "hydrogen_bonds_taken_from_them": 5, "ωB97M-V_charge_on_them_e": 0.2, "ωB97M-V_chemical_potential_less_that_with_no_outer_waters_kJ_per_mol": -31.6}, {"hydrogen_bonds_given_to_the_outer_waters": 3, "hydrogen_bonds_taken_from_them": 4, "ωB97M-V_charge_on_them_e": 0.23, "ωB97M-V_chemical_potential_less_that_with_no_outer_waters_kJ_per_mol": -32.0}]}, {"species": "[MoO₂(H₂PO₄)₂(H₂O)₂]", "spin": "singlet", "coordination_number": 6, "shape": "distorted octahedral", "opposite_each_other": ["H₂O and O", "H₂O and O", "phosphoryl O of H₂PO₄ and phosphoryl O of H₂PO₄"], "bonds_to_the_centre": [{"donor": "phosphoryl O of H₂PO₄", "B3LYP-D4_lengths_Å": [1.963, 1.974], "ωB97M-V_bond_orders": [0.58, 0.56]}, {"donor": "O", "B3LYP-D4_lengths_Å": [1.688, 1.691], "ωB97M-V_bond_orders": [1.84, 1.82]}, {"donor": "H₂O", "B3LYP-D4_lengths_Å": [2.304, 2.433], "ωB97M-V_bond_orders": [0.22, 0.15]}], "ωB97M-V_charges_e": {"Mo": 1.89, "H₂PO₄, on average": -0.53, "O, on average": -0.53, "H₂O, on average": 0.12}, "the_ligands'_movable_protons_are_on": {"phosphoryl O": 4}, "most_positive_proton": {"on": "O", "ωB97M-V_charge_e": 0.448, "B3LYP-D4_bond_length_Å": 0.974}, "ωB97M-V_levels_eV": {"highest filled": -11.29, "lowest empty": -0.545}, "ωB97M-V_dipole_D": 16.9, "ωB97M-V_SMD_solvation_energy_kJ_per_mol": -203.0, "B3LYP-D4_zero_point_energy_kJ_per_mol": 356.7, "symmetry_number": 2, "searched": {"relaxations by the learned potential": 924, "constitutions ranked by DFT": 83, "forms that DFT began to relax": 17}, "other_forms": [{"form": "[MoO₂(H₂PO₄)(H₃PO₄)(OH)(H₂O)]", "spin": "singlet", "shape": "octahedral", "donors": {"phosphoryl O of H₂PO₄": 1, "phosphoryl O of H₃PO₄": 1, "H₂O": 1, "O": 2, "OH": 1}, "the_ligands'_movable_protons_are_on": {"phosphoryl O": 5}, "free_energy_above_it_with_no_outer_waters_kJ_per_mol": {"ωB97M-V": -8.9, "PBE0-D3(BJ)": -12.5, "r²SCAN-D4": -15.9, "LC-ωPBE-D3(BJ)": -10.3}}, {"form": "[MoO₂(H₂PO₄)₂(H₂O)]", "spin": "singlet", "shape": "octahedral", "donors": {"phosphoryl O of H₂PO₄": 3, "O": 2, "H₂O": 1}, "the_ligands'_movable_protons_are_on": {"phosphoryl O": 4}, "free_energy_above_it_with_no_outer_waters_kJ_per_mol": {"ωB97M-V": 5.7, "PBE0-D3(BJ)": 5.6, "r²SCAN-D4": 8.5, "LC-ωPBE-D3(BJ)": 5.2}}], "B3LYP-D4_harmonic_wavenumbers_cm⁻¹": "25 35 62 70 79 126 130 166 175 193 203 219 222 226 232 243 254 273 295 302 312 359 369 376 378 385 399 410 465 468 482 490 531 546 616 648 720 750 803 841 850 907 913 941 964 966 1004 1012 1016 1061 1140 1228 1260 1602 1622 3432 3587 3614 3681 3725 3741 3743 3756", "B3LYP-D4_atoms_Å": "Mo 0.000 0.000 0.000; O -0.511 0.540 -1.817; P -1.530 0.316 -2.964; O -1.754 -1.244 -3.104; O -1.173 0.910 -4.262; O -2.850 0.922 -2.297; O -0.408 -0.473 1.873; P -1.403 -1.306 2.716; O -2.661 -0.327 2.745; O -0.823 -1.381 4.182; O -1.694 -2.668 2.223; O 1.100 1.240 0.321; O 0.962 -1.336 -0.387; O -1.829 -1.556 -0.390; O -1.892 1.253 0.396; H -1.839 -1.685 -2.223; H -3.641 0.945 -2.863; H -3.478 -0.698 3.122; H -0.642 -0.528 4.617; H -2.713 -1.179 -0.240; H -1.771 -2.311 0.234; H -2.497 1.312 -0.371; H -2.431 0.949 1.152", "forms_compared_with_outer_waters": {"about": "Each is from its own search, and as DFT left it. Their free energies are by ωB97M-V and the learned potential's vibrations, and are unsure by about 10 kJ/mol. ", "forms": [{"form": "[MoO₂(H₂PO₄)₂(H₂O)₂]", "spin": "singlet", "shape": "octahedral", "donors": {"phosphoryl O of H₂PO₄": 2, "O": 2, "H₂O": 2}, "the_ligands'_movable_protons_are_on": {"phosphoryl O": 4}, "free_energy_kJ_per_mol": 0}, {"form": "[MoO₂(H₂PO₄)(H₃PO₄)(OH)(H₂O)]", "spin": "singlet", "shape": "octahedral", "donors": {"phosphoryl O of H₂PO₄": 1, "phosphoryl O of H₃PO₄": 1, "H₂O": 1, "O": 2, "OH": 1}, "the_ligands'_movable_protons_are_on": {"phosphoryl O": 5}, "free_energy_kJ_per_mol": 16}]}, "its_clusters_with_outer_waters": [{"hydrogen_bonds_given_to_the_outer_waters": 5, "hydrogen_bonds_taken_from_them": 6, "ωB97M-V_charge_on_them_e": 0.38, "B3LYP-D4_bonds_to_the_centre_Å": {"phosphoryl O of H₂PO₄": [1.943, 1.972], "O": [1.693, 1.695], "H₂O": [2.327, 2.348]}, "ωB97M-V_chemical_potential_less_that_with_no_outer_waters_kJ_per_mol": -50.8}], "the_first_cluster's_B3LYP-D4_atoms_Å": "Mo 0.000 0.000 0.000; O -0.732 -1.063 -1.452; P -1.636 -1.082 -2.727; O -1.619 -2.568 -3.206; O -1.204 -0.152 -3.799; O -3.096 -0.787 -2.194; O -0.162 0.874 1.761; P -0.975 0.843 3.085; O -2.424 1.269 2.604; O -0.431 1.969 4.005; O -0.952 -0.495 3.747; O 0.458 1.372 -0.880; O 1.453 -0.833 0.257; O -1.064 -1.730 1.178; O -2.213 0.721 0.015; H -1.818 -3.291 -2.481; H -3.559 0.076 -2.530; H -3.156 1.288 3.316; H -0.709 2.948 3.711; H -1.989 -1.936 0.881; H -1.091 -1.592 2.150; H -2.836 0.137 -0.454; H -2.570 0.897 0.917; O -3.470 -2.443 0.122; H -4.292 -2.506 0.632; H -3.666 -1.873 -0.646; O -2.466 3.035 -1.461; H -1.816 2.953 -2.202; H -2.318 2.229 -0.918; O -2.740 -0.494 5.874; H -3.159 -1.360 5.988; H -2.073 -0.617 5.158; O 0.213 -3.966 0.066; H -0.121 -3.200 0.582; H 0.548 -4.604 0.713; O -0.809 2.561 -3.603; H -0.944 1.587 -3.690; H -1.187 2.939 -4.411; O -3.657 4.125 4.476; H -4.390 4.525 3.983; H -3.884 3.171 4.538; O -2.081 -4.297 -1.407; H -1.240 -4.329 -0.888; H -2.696 -3.812 -0.813; O -1.141 4.485 0.575; H -1.635 4.026 -0.144; H -1.153 5.422 0.327; O -1.185 4.254 3.322; H -1.247 4.302 2.336; H -2.115 4.272 3.665; O 1.312 -3.515 -2.495; H 0.993 -3.651 -1.579; H 0.520 -3.224 -2.974; O -4.201 1.392 -2.919; H -5.124 1.449 -2.628; H -3.716 2.088 -2.411; O -4.157 1.346 4.510; H -5.050 1.035 4.295; H -3.755 0.659 5.110"}], "run_times": ["a search by a learned potential (OrbMol-v2, with a cheap continuum), with single points by B3LYP-D4 in C-PCM water in PySCF, 2 runs (21 to 26 atoms): 340 to 549 s each on 16 vCPUs (AMD EPYC, Intel Xeon).", "relaxation of the likeliest forms by B3LYP-D4 in C-PCM water, in PySCF, 3 runs (15 to 18 atoms): 233 to 654 s each on 8 vCPUs (AMD EPYC, Intel Xeon).", "a search by a learned potential (OrbMol-v2, with a cheap continuum), with single points and forces by B3LYP-D4 in C-PCM water in PySCF, 4 runs (21 to 26 atoms): 286 to 1,302 s each on 16 vCPUs (AMD EPYC, Intel Xeon).", "a search by a learned potential (OrbMol-v2, with a cheap continuum), with single points by B3LYP-D4 in C-PCM water in PySCF, 2 runs (3 to 8 atoms): 18 to 64 s each on 8 vCPUs (AMD EPYC).", "relaxation of the likeliest forms by B3LYP-D4 in C-PCM water, in PySCF, 2 runs (3 to 8 atoms): 17 to 136 s each on 4 vCPUs (AMD EPYC).", "vibrations by B3LYP-D4 in C-PCM water, in PySCF, 2 runs (3 to 8 atoms): 5 to 113 s each on 4 vCPUs (AMD EPYC).", "def2-TZVPD single points in PySCF, in four functionals in SMD water, and in ωB97M-V also in C-PCM and a vacuum, 15 runs (3 to 18 atoms): 11 to 946 s each on 4 vCPUs (AMD EPYC, Intel Xeon).", "vibrations by B3LYP-D4 in C-PCM water, in PySCF, 6 runs (15 to 23 atoms): 226 to 1,431 s each on 16 vCPUs (AMD EPYC, Intel Xeon).", "a search for forms with more bound waters by a learned potential (OrbMol-v2, with a cheap continuum), with single points by B3LYP-D4 in C-PCM water in PySCF, 2 runs (21 to 26 atoms): 66 to 85 s each on 8 vCPUs (AMD EPYC, Intel Xeon).", "a search of outer waters by a learned potential (OrbMol-v2, with a cheap continuum), 6 runs (44 to 59 atoms): 655 to 1,410 s each on 32 vCPUs (AMD EPYC, Intel Xeon).", "relaxation with outer waters by B3LYP-D4 in C-PCM water, in PySCF, 5 runs (44 to 54 atoms): 554 to 1,134 s each on 16 vCPUs (AMD EPYC, Intel Xeon).", "a search of outer waters by a learned potential (OrbMol-v2, with a cheap continuum), with a closed-shell stand-in for the centre, 3 runs (54 to 59 atoms): 898 to 1,390 s each on 32 vCPUs (AMD EPYC, Intel Xeon).", "vibrations with outer waters by B3LYP-D4 in C-PCM water, in PySCF, 10 runs (44 to 59 atoms): 1,465 to 4,425 s each on 32 vCPUs (AMD EPYC, Intel Xeon).", "def2-TZVPD single points in PySCF, in three functionals in SMD water, 3 runs (54 to 59 atoms): 913 to 1,440 s each on 32 vCPUs (AMD EPYC).", "def2-TZVPD single points in PySCF, in three functionals in SMD water, 3 runs (44 atoms): 518 to 603 s each on 16 vCPUs (Intel Xeon).", "relaxation of the likeliest forms by B3LYP-D4 in C-PCM water, in PySCF, 3 runs (20 to 23 atoms): 107 to 1,033 s each on 16 vCPUs (AMD EPYC, Intel Xeon).", "def2-TZVPD single points in PySCF, in four functionals in SMD water, and in ωB97M-V also in C-PCM and a vacuum, 8 runs (20 to 23 atoms): 659 to 1,026 s each on 8 vCPUs (AMD EPYC, Intel Xeon).", "relaxation with outer waters by B3LYP-D4 in C-PCM water, in PySCF, 4 runs (59 atoms): 949 to 1,998 s each on 32 vCPUs (AMD EPYC, Intel Xeon)."]}